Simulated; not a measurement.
{"formula": "Na2Mo2O5(SeO3)2", "space_group": "C2/c", "property": "effective masses", "method": {"name": "r²SCAN without spin–orbit coupling or phonons, as the bare bands' conductivity masses, averaged over each edge's carriers at 300 K", "program": "The DFT code and BoltzTraP2 26.3.1"}, "notes": ["A carrier's mass is the harmonic mean over directions.", "The distance to the next band is the least at one k-point, among the states within 0.1 eV of the edge.", "Coordinates of k are in the reciprocal axes of the conventional cell.", "The remaining notes are on the crystal's structure and ground state.", "The gap in r²SCAN is typically 20 to 30% too narrow, by our tests."], "caution": "Some of these results are doubtful; see the notes after them.", "values": {"electron_mass_mₑ": 14, "electron_masses_by_direction_mₑ": {"at 4° from the normal to the bc plane": 6.4, "along b": 31, "at 4° from c": 36}, "electron_density_of_states_mass_mₑ": 14, "effective_density_of_conduction_states_at_300_K_per_cm3": 1.3e+21, "conduction_bottom_at": "near k = (0, 0.42, 0)", "distance_to_the_next_conduction_band_eV": 0.0, "hole_mass_mₑ": 3.1, "hole_masses_by_direction_mₑ": {"along c": 1.4, "along b": 4.7, "normal to the bc plane": 33}, "hole_density_of_states_mass_mₑ": 5.0, "effective_density_of_valence_states_at_300_K_per_cm3": 2.8e+20, "valence_top_at": "Γ", "distance_to_the_next_valence_band_eV": 0.14}, "structure": {"cell": {"a": 16.55, "b": 6.474, "c": 9.413, "beta": 114.66}, "sites": [["Na", "4c", 0.25, 0.25, 0], ["Na", "4e", 0, 0.7416, 0.25], ["Mo", "8f", 0.1019, 0.2189, 0.2245], ["Se", "8f", 0.1675, 0.2545, 0.6107], ["O", "4e", 0, 0.1202, 0.25], ["O", "8f", 0.0566, 0.2631, 0.0279], ["O", "8f", 0.1072, 0.4602, 0.306], ["O", "8f", 0.1222, 0.1062, 0.7077], ["O", "8f", 0.1776, 0.0969, 0.4763], ["O", "8f", 0.2263, 0.2403, 0.2363]], "relaxed_in": "r²SCAN", "starting_structure": "a calculated one from the Materials Project"}, "ground_state": {"method": "r²SCAN", "program": "dft", "energy_above_hull_meV_per_atom": 0, "magnetic_order": "none"}, "notes_on_the_results": {"on_the_method": {"known_error": "We have no test on bands as narrow as its electrons' and holes', whose masses depend strongly on the functional, and whose real carriers often hop as small polarons."}}, "run_times": {"this_property": ["r²SCAN single point with band energies, 5 runs (34 atoms, 24 k-points): from 13 s (bands at 40 k-points) to 86 s (bands at 320 k-points) on 16 vCPUs (AMD EPYC), summing to 4.8 min.", "r²SCAN single point with band energies (34 atoms, 24 k-points, bands at 1 k-point): 12 s on 4 vCPUs (AMD EPYC).", "BoltzTraP2, band interpolation and Boltzmann transport (34 atoms, 10 bands, 550 irreducible k-points): 5 s on 4 vCPUs (AMD EPYC).", "Together these used 79 vCPU-minutes."]}}